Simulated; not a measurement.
{"formula": "LaScPt2Zn", "space_group": "I-4m2", "property": "relaxed structure and formation energy", "method": {"name": "r²SCAN", "program": "our DFT code", "known_error": "On alloys and other crystals with few anions or none in our tests, it missed measured formation enthalpies by 0.05 eV per atom and volumes by 1.5% on average. Its competing phases and elements may have used any of our builds. Put on one zero, their energies agreed within 0.13 meV per atom in nine of ten, but about one magnetic run in fifty ended in another state."}, "notes": ["A learned potential took the relaxation's first steps, and DFT finished it. No distortion of lower symmetry was looked for, except any that an order of spins or orbitals brings, so the crystal may be unstable against one.", "The values with spin–orbit coupling rest on a further run, with no atom moved. All the others leave it out. In our tests on six compounds, our DFT code and VASP differed by 0.01 eV per atom on average in the coupling's effect on the formation energy.", "The hull is built from a list of measured and predicted phases of these elements, in the same method. Most of those were relaxed by a learned potential and then loosely by DFT, which in a few left the potential's cell as it was.", "In our tests the cohesive energies of 22 transition metals missed by 0.4 eV per atom on average, and a compound carries its elements' errors in proportion.", "The states at the Fermi level are averaged over about 0.1 eV.", "Our list of phases has no other structure of this formula, so none was compared."], "values": {"formation_energy_eV_per_atom": -1.073, "energy_above_hull_meV_per_atom": 45, "cohesive_energy_eV_per_atom": 5.23, "band_gap_eV": 0.0, "states_at_fermi_level_per_eV_per_atom": 0.75, "unenhanced_sommerfeld_coefficient_mJ_per_K2_per_mol_of_atoms": 1.77, "density_g_per_cm3": 10.19, "volume_Å3_per_atom": 20.84, "magnetic_order": "none", "formation_energy_with_spin_orbit_eV_per_atom": -1.056, "band_gap_with_spin_orbit_eV": 0.0, "states_at_fermi_level_with_spin_orbit_per_eV_per_atom": 0.67, "dimensions_of_bonding": 3, "is_polar": false, "nearest_neighbours_Å": {"Pt–Zn": 2.68, "Sc–Pt": 2.68, "La–Pt": 3.21}, "neighbours": {"La": "8 Pt at 3.21 Å, 4 Sc at 3.72 Å and 4 Zn at 3.72 Å", "Sc": "4 Pt at 2.68 Å, 4 Zn at 2.90 Å and 4 La at 3.72 Å", "Pt": "2 Sc at 2.68 Å, 2 Zn at 2.68 Å, 1 Pt at 2.75 Å and 4 La at 3.21 Å", "Zn": "4 Pt at 2.68 Å, 4 Sc at 2.90 Å and 4 La at 3.72 Å"}, "lowest_mixture_of_other_formulas": [{"formula": "ScPtZn", "space_group": "Cmcm", "share_of_atoms": 0.6, "formation_energy_eV_per_atom": -1.015, "structure_is_from": "the Materials Project"}, {"formula": "LaPt", "space_group": "Cmcm", "share_of_atoms": 0.4, "formation_energy_eV_per_atom": -1.273, "structure_is_from": "the Materials Project"}], "energy_above_that_mixture_meV_per_atom": 45}, "structure": {"cell": {"a": 4.094, "c": 12.432}, "sites": [["La", "2a", 0, 0, 0], ["Sc", "2c", 0, 0.5, 0.25], ["Pt", "4e", 0, 0, 0.3894], ["Zn", "2d", 0, 0.5, 0.75]], "relaxed_in": "r²SCAN", "before_relaxation": {"source": "a calculated one from the Alexandria database", "space_group": "I-4m2", "cell": {"a": 4.104, "c": 12.549}, "sites": [["La", "2a", 0, 0, 0], ["Sc", "2c", 0, 0.5, 0.25], ["Pt", "4e", 0, 0, 0.3901], ["Zn", "2d", 0, 0.5, 0.75]]}}, "notes_on_the_results": {"notes": ["The formation energy is relative to double hcp La, hcp Sc (ferromagnetic in r²SCAN, unlike the real metal; the moments lower that metal by about 40 meV per Sc atom), fcc Pt and hcp Zn.", "No lower state came from starting with parallel or opposed spins."]}, "run_times": {"relaxation_and_ground_state": ["The learned potential PET-MAD, first guess at the structure, which DFT may not use (5 atoms): 8 s on 4 vCPUs (AMD EPYC).", "Our DFT code, r²SCAN single point, 8 runs: from 9 s (5 atoms, 288 k-points, light settings) to 28 s (10 atoms, 144 k-points, spin-polarised, light settings) on 4 vCPUs (AMD EPYC), summing to 2.1 min.", "Our DFT code, r²SCAN single point (10 atoms, 144 k-points, spin-polarised, light settings): 12 s on 16 vCPUs (AMD EPYC).", "Our DFT code, r²SCAN relaxation, 2 runs (5 atoms, 4 steps): 15 s (400 k-points) and 24 s (864 k-points) on 4 vCPUs (AMD EPYC).", "Our DFT code, r²SCAN single point with band energies (5 atoms, 400 k-points, bands at 184 k-points): 23 s on 4 vCPUs (AMD EPYC).", "Our DFT code, r²SCAN single point with density of states (5 atoms, 243 k-points, 1,944-point k-mesh for the density of states): 15 s on 4 vCPUs (AMD EPYC).", "Our DFT code, r²SCAN+SOC single point with density of states (5 atoms, 243 k-points, 1,944-point k-mesh for the density of states): 15 s on 16 vCPUs (AMD EPYC).", "Together these used 21 vCPU-minutes."]}}